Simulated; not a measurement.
{"formula": "RbNdSeS", "space_group": "R3m", "property": "relaxed structure and formation energy", "method": {"name": "r²SCAN+rVV10", "program": "our DFT code"}, "notes": ["A learned potential took the relaxation's first steps, and DFT finished it. No distortion of lower symmetry was looked for, except any that an order of spins or orbitals brings, so the crystal may be unstable against one.", "The hull is built from a list of measured and predicted phases of these elements, in the same method. Most of those were relaxed by a learned potential and then loosely by DFT, which in a few left the potential's cell as it was.", "Our list of phases has no other structure of this formula, so none was compared.", "Nd is calculated as trivalent, with its 4f electrons held in the core, so their moment and levels are left out. Its PAW file is pslibrary's, regenerated with an added f projector that was set by agreement with VASP.", "Holding 4f in the core leaves false steps in formation energy from one lanthanide to the next. The energy above the hull mostly cancels these steps. A frozen 4f shell overstates the lanthanides' contraction. In our r²SCAN tests against measured cells, insulators' volumes were typically 2% too large with Pr or Nd and 1 to 2% too small with Dy to Tm, against 0.5% too large with Y, La or Lu.", "The gap in r²SCAN+rVV10 is usually too narrow, but the 4f levels that are left out, above all Pr's and Tb's, can really lie inside a wide gap, and make the real one narrower still."], "values": {"formation_energy_eV_per_atom": -2.074, "energy_above_hull_meV_per_atom": 4, "band_gap_eV": 2.28, "gap_is_direct": false, "least_direct_gap_eV": 2.78, "density_g_per_cm3": 4.63, "volume_Å3_per_atom": 30.58, "magnetic_order_without_4f_moments": "none", "dimensions_of_bonding": 3, "is_polar": true, "nearest_neighbours_Å": {"Nd–S": 2.87, "Nd–Se": 2.97, "Rb–S": 3.36}, "neighbours": {"Rb": "3 S at 3.36 Å and 3 Se at 3.40 Å [RbS₃Se₃ octahedron, angles 78 to 102°]", "Nd": "3 S at 2.87 Å and 3 Se at 2.97 Å [NdS₃Se₃ octahedron, angles 86 to 96°]", "Se": "3 Nd at 2.97 Å and 3 Rb at 3.40 Å", "S": "3 Nd at 2.87 Å and 3 Rb at 3.36 Å"}, "lowest_mixture_of_other_formulas": [{"formula": "RbNdS2", "space_group": "R-3m", "share_of_atoms": 0.5, "formation_energy_eV_per_atom": -2.133, "structure_is_from": "the Materials Project"}, {"formula": "RbNdSe2", "space_group": "R-3m", "share_of_atoms": 0.5, "formation_energy_eV_per_atom": -2.024, "structure_is_from": "the Materials Project"}], "energy_above_that_mixture_meV_per_atom": 4}, "structure": {"cell": {"a": 4.261, "c": 23.33}, "sites": [["Rb", "3a", 0, 0, 0], ["Nd", "3a", 0, 0, 0.4949], ["Se", "3a", 0, 0, 0.2326], ["S", "3a", 0, 0, 0.7647]], "relaxed_in": "r²SCAN+rVV10", "before_relaxation": {"source": "a calculated one from the Open Quantum Materials Database", "space_group": "R3m", "cell": {"a": 4.299, "c": 23.6}, "sites": [["Rb", "3a", 0, 0, 0], ["Nd", "3a", 0, 0, 0.4955], ["Se", "3a", 0, 0, 0.2331], ["S", "3a", 0, 0, 0.7666]]}}, "notes_on_the_results": {"notes": ["Through its 3 Se and 3 S, Nd shares edges with 6 Nd. That count leaves out Rb.", "The formation energy is relative to bcc Rb, double hcp Nd, trigonal Se and orthorhombic S₈.", "No moments survive from a start with parallel spins.", "The band gap is indirect, from Γ to the zone-boundary point k = (0, 0.5, 1). The least direct gap lies at the zone-boundary point k = (0, 0.5, 1). Here k is in the reciprocal axes of the conventional cell."], "on_the_method": {"known_error": "On compounds with a large volume per atom in our tests, it missed measured formation enthalpies by 0.06 eV per atom and volumes by 1.7% on average. Its competing phases and elements may have used any of our builds. Put on one zero, their energies agreed within 0.13 meV per atom in nine of ten, but about one magnetic run in fifty ended in another state."}}, "run_times": {"relaxation_and_ground_state": ["The learned potential PET-OMat, first guess at the structure, which DFT may not use (4 atoms): 9 s on 4 vCPUs (Intel Xeon).", "Our DFT code, r²SCAN+rVV10 single point, 2 runs (4 atoms): 4 s (81 k-points, spin-polarised) and 10 s (392 k-points) on 4 vCPUs (AMD EPYC).", "Our DFT code, r²SCAN+rVV10 relaxation (4 atoms, 81 k-points, 5 steps): 6 s on 4 vCPUs (AMD EPYC).", "Our DFT code, r²SCAN+rVV10 single point with band energies, 2 runs (4 atoms, 81 k-points): 3 s (bands at 8 k-points) and 10 s (bands at 68 k-points) on 4 vCPUs (AMD EPYC).", "Together these used 2.8 vCPU-minutes."]}}